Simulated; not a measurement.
{"formula": "Co3B", "space_group": "Pnma", "property": "dilute substitutional solute", "of": {"solute": "O", "on_the_site_of": "B"}, "method": {"name": "r²SCAN supercell, relaxed in a fixed cell and corrected for its strain", "program": "dft", "known_error": "In pure non-magnetic metals, plain r²SCAN missed 22 measured heats of solution by 0.13 eV on average and up to 0.5, 32 changes of volume by 0.6 Å³ and up to 3.8, with transition metals' the worst, and 18 bindings with a vacancy by 0.07 eV and up to 0.2, and all three heats at saturation were 0.3 to 0.7 eV too high; no compound was checked; no magnet was checked in this functional."}, "notes": ["One atom of O took the place of one of B in a ferromagnetic supercell of 96 atoms that repeats every 9.4 Å, and the atoms were relaxed in the fixed cell.", "The remaining notes are on the crystal's structure and ground state.", "r²SCAN puts the magnetic metals Cr, Fe and Co too low in energy beside many of their compounds, so one that has been made can seem unstable, most of all where that element is among its competing phases.", "r²SCAN can give a metal moments that are too large, or that the real one lacks, and can choose the wrong order."], "structure": {"cell": {"a": 5.11, "b": 6.571, "c": 4.403}, "sites": [["Co", "4c", 0.0229, 0.25, 0.1345], ["Co", "8d", 0.1837, 0.0594, 0.6507], ["B", "4c", 0.3801, 0.25, 0.9392]], "relaxed_in": "r²SCAN", "starting_structure": "a measured one from the Crystallography Open Database"}, "values": {"replaces": "B", "heat_of_solution_from_its_element_eV": -0.2, "chemical_potential_of_the_replaced_atom_for_that_heat_from_its_element_eV": -0.57, "heat_of_solution_at_saturation_eV": 3.66, "change_of_volume_Å3_per_solute_atom": 3.2, "solute_moment_μB": 0.2}, "ground_state": {"method": "r²SCAN", "program": "dft", "energy_above_hull_meV_per_atom": 36, "magnetic_order": "ferromagnetic"}, "notes_on_the_results": {"notes": ["Its heat of solution on B is −0.20 eV, counted from O₂ molecules, so dissolving it gives off heat. By these energies the host lies above a mixture of other phases, and so can't grow in equilibrium. The conditions that those would set stand in for its growth, with a chemical potential, counted from the element at 0 K, of −0.57 eV for B. At saturation the heat on B is 3.66 eV, with chemical potentials, counted from the elements at 0 K, of −3.86 eV for O and −0.57 eV for B, in equilibrium with elemental Co, solid CoB from the Materials Project and solid B₂O₃ from the Materials Project. The higher the heat at saturation, the less dissolves there. The other elements' sites weren't calculated, and may be cheaper. The host lies 36 meV per atom above its competing phases of other formulas, and is taken as level with them for the chemical potentials, which is a convention: setting them by the host and some of those phases could move a heat by many times that much.", "Relaxing moves the nearest atoms: 8 Co by between 0.06 Å inwards and 0.10 Å outwards. The O ends 0.26 Å off the site, and as nearest neighbours has 8 Co at 1.98 to 2.52 Å. By the cell's stress and the host's bulk modulus, each atom of O would swell the crystal by 3.2 Å³, or 35% of a mean atom's volume. The solute is set against the supercell relaxed without it, which lies 0.03 eV under the undistorted crystal. The O has a moment of 0.21 μB, along the host's. It changes the crystal's net moment by +1.75 μB.", "No site between the atoms was calculated. The cell was relaxed again after the O had been pushed 0.3 Å off its place, so that no symmetry could hold it. That gained no more than 0.02 eV. A lower form may still have been missed. Zero-point motion and the entropy of vibrations are left out."]}, "run_times": {"this_property": ["Choice of a supercell: 1 s on 16 vCPUs (AMD EPYC).", "r²SCAN single point (16 atoms, 1,080 k-points, spin-polarised): 63 s on 16 vCPUs (AMD EPYC).", "r²SCAN single point, 2 runs (16 atoms, 1,080 k-points, spin-polarised): 40 to 55 s each on 16 vCPUs (AMD EPYC).", "r²SCAN single point, 2 runs (96 atoms, 180 k-points, spin-polarised): 23 to 24 min each on 32 vCPUs (Intel Xeon).", "r²SCAN relaxation in a fixed cell, 3 runs (96 atoms, 18 k-points, spin-polarised): from 5.1 min (6 steps) to 11 min (12 steps) on 16 vCPUs (AMD EPYC), summing to 24 min.", "Together these used 32 vCPU-hours.", "Its runs, timed or not, include those on the perfect crystal, but not any shared ones behind its elements' energies and its competing phases."]}}